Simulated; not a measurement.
{"formula": "BaCa2Zn2Ge2", "space_group": "R-3m", "property": "relaxed structure and formation energy", "method": {"name": "r²SCAN", "program": "dft", "known_error": "On alloys and other crystals with few anions or none in our tests, it missed measured formation enthalpies by 0.05 eV per atom and volumes by 1.5% on average. Its competing phases and elements may have used any of our builds. Put on one zero, their energies agreed within 0.13 meV per atom in nine of ten, but about one magnetic run in fifty ended in another state."}, "notes": ["A learned potential took the relaxation's first steps, and DFT finished it. No distortion of lower symmetry was looked for, except any that an order of spins or orbitals brings, so the crystal may be unstable against one.", "The hull is built from a list of measured and predicted phases of these elements, in the same method. Most of those were relaxed by a learned potential and then loosely by DFT, which in a few left the potential's cell as it was.", "The states at the Fermi level are averaged over about 0.1 eV.", "The formation energy is relative to bcc Ba, fcc Ca, hcp Zn and diamond Ge.", "Our list of phases has no other structure of this formula, so none was compared."], "values": {"formation_energy_eV_per_atom": -0.485, "energy_above_hull_meV_per_atom": 122, "cohesive_energy_eV_per_atom": 2.9, "band_gap_eV": 0.0, "states_at_fermi_level_per_eV_per_atom": 0.36, "unenhanced_sommerfeld_coefficient_mJ_per_K2_per_mol_of_atoms": 0.84, "density_g_per_cm3": 4.68, "volume_Å3_per_atom": 25.02, "magnetic_order": "none", "dimensions_of_bonding": 3, "is_polar": false, "nearest_neighbours_Å": {"Zn–Ge": 2.63, "Ca–Zn": 2.96, "Ba–Ge": 3.56}, "neighbours": {"Ba": "6 Ge at 3.56 Å, 6 Zn at 3.69 Å and 2 Ca at 3.97 Å", "Ca": "3 Zn at 2.96 Å, 4 Ge (3 at 3.04 and 1 at 3.44 Å), 3 Ca at 3.23 Å and 1 Ba at 3.97 Å", "Zn": "3 Ge at 2.63 Å, 3 Ca at 2.96 Å and 3 Ba at 3.69 Å", "Ge": "3 Zn at 2.63 Å, 4 Ca (3 at 3.04 and 1 at 3.44 Å) and 3 Ba at 3.56 Å"}, "lowest_mixture_of_other_formulas": [{"formula": "CaZnGe", "space_group": "P6_3/mmc", "share_of_atoms": 0.5, "formation_energy_eV_per_atom": -0.624, "structure_is_from": "the Materials Project"}, {"formula": "BaCaGe", "space_group": "P4/nmm", "share_of_atoms": 0.357, "formation_energy_eV_per_atom": -0.72, "structure_is_by_analogy": true}, {"formula": "BaZn5", "space_group": "Cmcm", "share_of_atoms": 0.143, "formation_energy_eV_per_atom": -0.26, "structure_is_from": "the Materials Project"}], "energy_above_that_mixture_meV_per_atom": 122}, "structure": {"cell": {"a": 4.537, "c": 29.48}, "sites": [["Ba", "3a", 0, 0, 0], ["Ca", "6c", 0, 0, 0.1346], ["Zn", "6c", 0, 0, 0.4214], ["Ge", "6c", 0, 0, 0.2513]], "relaxed_in": "r²SCAN", "before_relaxation": {"source": "a calculated one from the Alexandria database", "space_group": "R-3m", "cell": {"a": 4.62, "c": 29.213}, "sites": [["Ba", "3a", 0, 0, 0], ["Ca", "6c", 0, 0, 0.1344], ["Zn", "6c", 0, 0, 0.4228], ["Ge", "6c", 0, 0, 0.2515]]}}, "notes_on_the_results": {"notes": ["No moments survive from a start with parallel spins."]}, "run_times": {"relaxation_and_ground_state": ["The learned potential PET-MAD, first guess at the structure, which DFT may not use (7 atoms): 17 s on 4 vCPUs (AMD EPYC).", "r²SCAN single point, 4 runs (7 atoms): from 11 s (242 k-points, light settings) to 21 s (242 k-points, spin-polarised, light settings) on 4 vCPUs (Intel Xeon), summing to 67 s.", "r²SCAN relaxation (7 atoms, 256 k-points, 7 steps): 34 s on 4 vCPUs (Intel Xeon).", "r²SCAN single point with band energies (7 atoms, 338 k-points, bands at 156 k-points): 15 s on 16 vCPUs (Intel Xeon).", "Together these used 12 vCPU-minutes."]}}